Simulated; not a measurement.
{"formula": "NdRhGe2", "space_group": "Cmcm", "property": "Bader charges", "method": {"name": "r²SCAN, with Bader's analysis of the density", "program": "our DFT code", "known_error": "In our tests on ten compounds of lanthanides with 4f in the core, our DFT code's charge on the lanthanide was 0.03 to 0.08 e higher than VASP's, and no other element's differed by more."}, "notes": ["Sites are numbered by element in the order of the structure's list, and are given only where an element's atoms differ by 0.05 e or more.", "A Bader charge is not an oxidation state: in a salt it's usually smaller, and in an alloy it also counts how the atoms share the space.", "Our own script averages the atoms' charges, and gives any maximum of the density on a bond between two like atoms of a non-metal or metalloid to those atoms.", "Electrons between the atoms, as in an electride, count as an atom's unless the density has a maximum there.", "The remaining notes are on the crystal's structure and ground state.", "Nd is calculated as trivalent, with its 4f electrons held in the core, so their moment and levels are left out. Its PAW file is pslibrary's, regenerated with an added f projector that was set by agreement with VASP."], "caution": "The crystal's structure or ground state is in some doubt; see the notes after the results.", "structure": {"cell": {"a": 4.329, "b": 17.004, "c": 4.347}, "sites": [["Nd", "4c", 0, 0.1077, 0.25], ["Rh", "4c", 0, 0.3194, 0.25], ["Ge", "4c", 0, 0.4598, 0.25], ["Ge", "4c", 0, 0.7493, 0.25]], "relaxed_in": "r²SCAN", "starting_structure": "a calculated one from the Materials Project"}, "values": {"mean_charges_e": {"Nd": 1.59, "Rh": -0.97, "Ge": -0.31}, "charges_of_unlike_sites_e": {"Ge1": -0.65, "Ge2": 0.03}, "mean_basin_volumes_Å3": {"Nd": 20.3, "Rh": 20.0, "Ge": 19.8}}, "ground_state": {"method": "r²SCAN", "program": "our DFT code", "energy_above_hull_meV_per_atom": 0, "magnetic_order_without_4f_moments": "none"}, "notes_on_the_results": {"notes": ["The remaining notes are on the crystal's structure and ground state.", "Learned potentials relaxed some other structures of this formula and put them higher, and DFT didn't calculate them, so one may still be lower."]}, "run_times": {"this_property": ["Our DFT code, r²SCAN single point with Bader charges (8 atoms, 512 k-points): 59 s on 16 vCPUs (Intel Xeon)."]}}